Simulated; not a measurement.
{"formula": "Mg3Si2O5(OH)4", "space_group": "P31m", "property": "relaxed structure and formation energy", "method": {"name": "r²SCAN+rVV10", "program": "dft", "known_error": "On layered crystals in our tests, it missed measured formation enthalpies by 0.08 eV per atom and volumes by 1.9% on average. Its competing phases and elements may have used any of our builds. Put on one zero, their energies agreed within 0.13 meV per atom in nine of ten, but about one magnetic run in fifty ended in another state."}, "notes": ["The hull is built from a list of measured and predicted phases of these elements, in the same method. Most of those were relaxed by a learned potential and then loosely by DFT, which in a few left the potential's cell as it was.", "The formation energy leaves out zero-point energy, which matters with so much hydrogen.", "A label such as H1 counts that element's sites, in the structure's order.", "The gap in r²SCAN+rVV10 is typically 20 to 30% too narrow, by our tests."], "structure": {"cell": {"a": 5.302, "c": 7.216}, "sites": [["Mg", "3c", 0.3316, 0, 0], ["H", "1a", 0, 0, 0.2891], ["H", "3c", 0.6527, 0, 0.7329], ["Si", "2b", "1/3", "2/3", 0.3837], ["O", "1a", 0, 0, 0.1562], ["O", "2b", "1/3", "2/3", 0.1629], ["O", "3c", 0.5076, 0, 0.4675], ["O", "3c", 0.6656, 0, 0.8657]], "relaxed_in": "r²SCAN+rVV10", "before_relaxation": {"source": "a measured one from the Crystallography Open Database", "space_group": "P31m", "cell": {"a": 5.332, "c": 7.233}, "sites": [["Mg", "3c", 0.3327, 0, 0], ["H", "1a", 0, 0, 0.2606], ["H", "3c", 0.655, 0, 0.7506], ["Si", "2b", "1/3", "2/3", 0.383], ["O", "1a", 0, 0, 0.1508], ["O", "2b", "1/3", "2/3", 0.1596], ["O", "3c", 0.5087, 0, 0.4632], ["O", "3c", 0.6654, 0, 0.8661]]}}, "values": {"formation_energy_eV_per_atom": -2.463, "energy_above_hull_meV_per_atom": 0, "cohesive_energy_eV_per_atom": 5.24, "band_gap_eV": 4.98, "gap_is_direct": true, "least_direct_gap_eV": 4.98, "density_g_per_cm3": 2.62, "volume_Å3_per_atom": 9.76, "magnetic_order": "none", "dimensions_of_bonding": 2, "is_polar": true, "nearest_neighbours_Å": {"H–O": 0.96, "Si–O": 1.59, "Mg–O": 2.01}, "neighbours": {"Mg": "6 O at 2.01 to 2.13 Å [MgO₆ octahedron, angles 84 to 99°]", "H1": "1 O at 0.96 Å, facing 3 O at 2.91 Å (O–H···O 116°, beyond van der Waals contact)", "H2": "1 O at 0.96 Å, facing 1 O at 2.06 Å (O–H···O 162°)", "Si": "4 O (1 at 1.59 and 3 at 1.65 Å) [SiO₄ tetrahedron]", "O1 and O4": "1 H at 0.96 Å and 3 Mg at 2.01 to 2.09 Å", "O2": "1 Si at 1.59 Å and 3 Mg at 2.13 Å", "O3": "2 Si at 1.65 Å (137° apart)"}, "shortest_distances_of_other_pairs_Å": {"Mg–Mg": 3.05, "Si–Si": 3.06, "Mg–Si": 3.29}, "lowest_mixture_of_other_formulas": [{"formula": "Mg2SiO3(OH)2·H2O", "space_group": "Pca2_1", "share_of_atoms": 0.65, "formation_energy_eV_per_atom": -2.2, "structure_is_by_analogy": true}, {"formula": "Mg3Si4O10(OH)2", "space_group": "P-1", "share_of_atoms": 0.233, "formation_energy_eV_per_atom": -2.84, "structure_is_from": "the Materials Project"}, {"formula": "Mg2SiO4", "space_group": "Pnma", "share_of_atoms": 0.117, "formation_energy_eV_per_atom": -3.127, "structure_is_from": "the Materials Project"}], "energy_above_that_mixture_meV_per_atom": -6}, "measured": ["Measured at an unlisted temperature: a = 5.332 Å and c = 7.233 Å (Mellini, American Mineralogist 67, 587, 1982; COD 9000848). The relaxed volume is 1.4% smaller. In the measured cell, the relaxed fractional coordinates put every atom but H within 0.03 Å of its measured place, and every H within 0.20 Å. A measured place of H is often rough, above all where it was found with X-rays, which hardly see H and put it too near the atom that it is bonded to.", "Measured: density 2.55 g/cm³ (lizardite).", "Measured: density 2.53 g/cm³ (lizardite).", "Measured on Mg3Si2O5(OH)4 (chrysotile, antigorite): formation enthalpy -4360 kJ/mol (298.15 K).", "Measured on Mg3Si2O5(OH)4 (phase not stated): formation enthalpy -4361.7 kJ/mol (298 K).", "Measured on Mg3Si2O5(OH)4 (chrysotile): formation enthalpy -4366 kJ/mol (298 K).", "Measured: volume 9.95 Å³/atom (293 K, diffraction).", "Measured: volume 9.94 Å³/atom (diffraction)."], "notes_on_the_results": {"notes": ["DFT reaches this structure both by itself and after a learned potential has taken the relaxation's first steps. No distortion of lower symmetry was looked for, except any that an order of spins or orbitals brings, so the crystal may be unstable against one.", "Through its 6 O, Mg shares edges with 6 Mg, and corners with 2 Si. Through its 4 O, Si shares corners with 3 Mg and 3 Si (Si–O–Si 137°).", "The strongest bonds, judged by their lengths, form layers, and the shortest contact between those is H–O at 2.06 Å. Between atoms other than H it is O–O at 2.99 Å.", "The formation energy is relative to hcp Mg, H₂ molecules, diamond Si and O₂ molecules.", "Another structure of this formula, a measured one (COD 9004511) in space group P6_3cm, is level with the crystal, and has nearly the same volume.", "The relaxed crystal is itself among the listed phases, one from the Materials Project, and the Materials Project or the COD lists a sample in its space group.", "No moments survive from a start with parallel spins.", "The band gap is direct, at Γ. The valence bands are as high at A, to within 0.01 eV."]}, "run_times": {"relaxation_and_ground_state": ["r²SCAN+rVV10 single point, 2 runs (18 atoms, 81 k-points, spin-polarised): 7 to 8 s each on 4 vCPUs (AMD EPYC 9R05).", "r²SCAN+rVV10 relaxation, 2 runs (18 atoms): 8 s (81 k-points, 9 steps) and 9 s (245 k-points, 2 steps) on 16 vCPUs (AMD EPYC).", "r²SCAN+rVV10 relaxation, 2 runs (18 atoms, 48 k-points): 6 s (4 steps) and 12 s (8 steps) on 4 vCPUs.", "r²SCAN+rVV10 single point with band energies (18 atoms, 81 k-points, bands at 51 k-points): 18 s on 16 vCPUs (AMD EPYC).", "r²SCAN+rVV10 single point with band energies (18 atoms, 81 k-points, bands at 6 k-points): 8 s on 4 vCPUs (Intel Xeon 6975P-C).", "Together these used 12 vCPU-minutes."]}}